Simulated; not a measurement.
{"formula": "CaCuO2", "space_group": "Cmcm", "property": "lattice thermal conductivity", "of": {"temperature_K": 300}, "method": {"name": "the phonons' Boltzmann equation with three-phonon, four-phonon and isotope scattering but none by spins, and wave-like tunnelling between branches, on forces from r²SCAN", "program": "The DFT code, phono3py 4.13 and FourPhonon 1.3, with our own scripts for the force constants", "known_error": "In our test of r²SCAN near 300 K on 44 crystals that are bonded in three dimensions, it lay typically 13% above single crystals' measured values and 50% above polycrystals', and one in ten was off by a factor of 2. None of those was a metal or a magnet, or held hydrogen."}, "notes": ["The crystal is taken as perfectly ordered, and any mixing of its elements on one kind of site, as in a solid solution, would usually lower the conductivity, and greatly if their masses differ widely.", "The conductivity is a mean over directions, for the perfect lattice as it is at 0 K, whether or not that survives to this temperature.", "The force constants were fitted to the forces in 68 randomly displaced supercells, with Born charges found by perturbation theory with PBEsol+U, on the crystal as relaxed in that, with a U of 7 eV on Cu.", "The strongest bonds set the cubic forces' share, which says little of a loosely held atom.", "The carriers' medians are weighted by the heat that each mode carries, and that of the free path needn't be the product of the other two. These medians follow whichever modes still carry the heat, so more scattering can raise them.", "The carriers' speed along a direction is only its part that way, and the figures that name no direction are of the mean.", "Branches are counted from the lowest at each wavevector.", "The phonons' mesh has 1,326 wavevectors, and a listed mode's share of the heat is that of all its equivalent wavevectors together. The modes nearest Γ also stand for the longer waves that the mesh misses, so their shares, and those of the lowest frequencies, depend on the mesh.", "Tunnelling between branches is in the conductivity, and is left out of the shares of the heat and of the medians.", "An element's sites are numbered in the order in which the structure lists them.", "The heat capacity and the diffusivity too are the vibrations' alone.", "Wavevectors q are in the reciprocal axes of the conventional cell. After ≡ comes the shortest equivalent one.", "The remaining notes are on the crystal's structure and ground state.", "r²SCAN can choose the wrong magnetic order, or give one to a crystal that really has none."], "caution": "The crystal's structure or ground state is in some doubt; see the notes after the results.", "values": {"conductivity_W_per_m_K": 7.4, "conductivity_by_axis_W_per_m_K": {"a": 5.2, "b": 6.5, "c": 10}, "isotopically_pure_conductivity_W_per_m_K": 7.5, "conductivity_in_100_nm_grains_W_per_m_K": 5.4, "conductivity_by_axis_within_one_100_nm_grain_W_per_m_K": {"a": 4.2, "b": 4.3, "c": 7.7}, "frequency_below_which_heat_is_carried_in_100_nm_grains_cm-1": {"50%": 115, "90%": 283}, "percent_of_heat_by_the_lowest_three_branches_in_100_nm_grains": 55, "lattice_thermal_diffusivity_mm2_per_s": 2.7, "isochoric_heat_capacity_MJ_per_m3_K": 2.73, "heat_carriers": {"median_free_path_nm": 19, "median_speed_km_per_s": 3.9, "median_lifetime_ps": 4.9, "percent_of_heat_capacity_that_carries_half_the_heat": 1.3}, "heat_carriers_along_the_best_direction": {"median_speed_km_per_s": 3.8, "median_lifetime_ps": 4.2, "percent_of_heat_capacity_that_carries_half_the_heat": 0.83}, "heat_carriers_along_the_worst_direction": {"median_speed_km_per_s": 2.3, "median_lifetime_ps": 3.6, "percent_of_heat_capacity_that_carries_half_the_heat": 1.8}, "frequency_below_which_heat_is_carried_cm-1": {"50%": 87, "90%": 256}, "percent_of_heat_by_frequency_cm-1": {"0 to 50": 23, "50 to 100": 33, "100 to 150": 17, "150 to 200": 9, "200 to 250": 7, "250 to 300": 4, "300 to 350": 2, "over 350": 4}, "percent_of_heat_by_branch": {"1": 16, "2": 29, "3": 21, "4": 9, "5": 2, "6": 2, "7 to 24": 20}, "modes_that_carry_the_most_heat": [{"branch": 2, "at": "q = (0, 0, 1/13)", "equivalent_wavevectors": 2, "frequency_cm-1": 31, "speed_km_per_s": 4.7, "lifetime_ps": 130, "percent_of_heat": 4.9}, {"branch": 2, "at": "q = (0, 1/3, 0)", "equivalent_wavevectors": 2, "frequency_cm-1": 34, "speed_km_per_s": 4.8, "lifetime_ps": 110, "percent_of_heat": 4.5}, {"branch": 3, "at": "q = (1/17, 1/3, 1/13)", "equivalent_wavevectors": 8, "frequency_cm-1": 82, "speed_km_per_s": 7.6, "lifetime_ps": 8.5, "percent_of_heat": 2.5}, {"branch": 1, "at": "q = (1/17, 0, 1/13)", "equivalent_wavevectors": 4, "frequency_cm-1": 34, "speed_km_per_s": 4.4, "lifetime_ps": 47, "percent_of_heat": 2.5}, {"branch": 3, "at": "q = (0, 1/3, 1/13)", "equivalent_wavevectors": 4, "frequency_cm-1": 81, "speed_km_per_s": 8.1, "lifetime_ps": 12, "percent_of_heat": 2.4}, {"branch": 3, "at": "q = (1/17, 1/3, 0)", "equivalent_wavevectors": 4, "frequency_cm-1": 60, "speed_km_per_s": 7.4, "lifetime_ps": 11, "percent_of_heat": 1.7}, {"branch": 3, "at": "q = (0, 1/3, 0)", "equivalent_wavevectors": 2, "frequency_cm-1": 57, "speed_km_per_s": 8.0, "lifetime_ps": 13, "percent_of_heat": 1.6}, {"branch": 3, "at": "q = (1/17, 0, 0)", "equivalent_wavevectors": 2, "frequency_cm-1": 32, "speed_km_per_s": 5.2, "lifetime_ps": 36, "percent_of_heat": 1.4}], "heat_capacity_weighted_anharmonic_linewidth_percent_of_frequency": 2.9, "cubic_forces_at_classical_thermal_displacements_percent_of_harmonic": 17, "four_phonon_percent_of_heat_carrying_phonons_scattering": 9, "tunnelling_percent_of_conductivity": 5}, "structure": {"cell": {"a": 3.304, "b": 15.786, "c": 3.823}, "sites": [["Ca", "4c", 0, 0.1718, 0.25], ["Cu", "4c", 0, 0.4374, 0.25], ["O", "4c", 0, 0.3168, 0.25], ["O", "4c", 0, 0.5591, 0.25]], "relaxed_in": "r²SCAN", "starting_structure": "a calculated one from the Alexandria database"}, "ground_state": {"method": "r²SCAN", "program": "dft", "energy_above_hull_meV_per_atom": 19, "magnetic_order": "antiferromagnetic"}, "notes_on_the_results": {"notes": ["The forces are those of the antiferromagnetic state that was calculated, at 0 K. Its spins then have less symmetry than the crystal, so the fit averages the force constants over their domains, and misses the harmonic forces by 2.2%. Heat that the spins carry is left out, and so is their scattering of phonons. That scattering would lower the lattice's part, above all where the spins are disordered. In our test at 300 K, MnF₂, MnO and MnTe, and NiO and Fe₂O₃ with a U, came out at 0.7 to 1.4 times their measured conductivities, but Cr₂O₃ at 3.4 times.", "The conductivity would be 11% higher without four-phonon scattering, and 1% lower in the relaxation-time approximation.", "Our own correction for the longest sound waves, which phono3py's mesh samples poorly, gives 11% of the conductivity.", "The grains' walls are taken to scatter every phonon. The conductivity in grains includes 0.41 W/(m K) of tunnelling, which was calculated again with the walls' scattering added to the modes' widths. The values by axis within one grain include tunnelling.", "Tunnelling isn't calculated again for the mean values without four-phonon scattering and with one isotope of each element, but is held at 0.41 W/(m K).", "By the fitted force constants, the lowest optical mode at Γ is 97 cm⁻¹, moving the atoms mostly along a, with 59% of its kinetic energy on Cu, 21% on Ca and 20% on O (11% on O1); and the lowest mode of the waves that double the cell, at the zone-boundary point q = (1, 0, 0) ≡ (0, 1, 0), is 36 cm⁻¹, moving the atoms mostly along a, with 35% of its kinetic energy on Cu, 33% on Ca and 32% on O (26% on O1). Under 40 cm⁻¹ the fit can be off by tens of cm⁻¹, and can hide a weak instability. A mode can be low because its atoms are heavy, so these shares needn't show which atom is held most loosely.", "A separate calculation of its harmonic spectrum, by frozen waves, found no imaginary mode at its own wavevectors.", "The remaining notes are on the crystal's structure and ground state.", "Another structure of this formula, one from the Materials Project in space group P4/mmm, lies 11 meV per atom below the crystal.", "Without a U, the gap in r²SCAN of a compound with moments on an open d shell can be several times too narrow."]}, "run_times": {"this_property": ["Drawing of randomly displaced supercells: 1 s on 4 vCPUs (AMD EPYC).", "r²SCAN single point, 72 runs (spin-polarised): from 15 s (48 atoms, 12 k-points) to 1.8 min (80 atoms, 18 k-points) on 16 vCPUs (AMD EPYC), summing to 47 min.", "PBEsol+U single point, 4 runs (16 atoms, spin-polarised): from 8 s (32 k-points, light settings) to 16 s (60 k-points) on 4 vCPUs (AMD EPYC), summing to 48 s.", "PBEsol+U single point (16 atoms, 216 k-points, spin-polarised): 18 s on 16 vCPUs (AMD EPYC).", "PBEsol+U search for the lowest filling of the orbitals, 2 runs (16 atoms, spin-polarised, light settings): 6 s (18 k-points) and 9 s (12 k-points) on 4 vCPUs (AMD EPYC).", "PBEsol+U relaxation (16 atoms, 60 k-points, spin-polarised, 5 steps): 15 s on 16 vCPUs (AMD EPYC).", "PBEsol+U single point with band energies, 3 runs (16 atoms, 216 k-points, spin-polarised): from 18 s (bands at 15 k-points) to 39 s (bands at 172 k-points) on 16 vCPUs (AMD EPYC), summing to 78 s.", "PBEsol+U DFPT permittivity and Born charges with their ground state (16 atoms, 90 k-points, 480-point k-mesh for the field's response in a reduced basis, spin-polarised): 6.0 min on 32 vCPUs (AMD EPYC).", "phono3py and FourPhonon, phonon Boltzmann transport with three-phonon scattering and randomly sampled four-phonon processes, after a fit of force constants to given forces (8 atoms, 1,326 three-phonon q-points): 3.9 min on 16 vCPUs (Intel Xeon).", "Together these used 17 vCPU-hours."]}}